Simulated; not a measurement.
{"formula": "MgZn3S4", "space_group": "P-43m", "property": "point defect", "of": {"defect": "Mg on Zn's site"}, "method": {"name": "DD-RSH-CAM supercell at one k-point, with the atoms held where r²SCAN left them after a search in PBEsol, and corrected for its size", "program": "VASP 6.6.1, with our DFT code for the band gap and the permittivities, and pydefect 0.10.1 for the correction", "known_error": "This sort of defect wasn't checked systematically, but donors' levels deeper than 0.1 eV were 0.4 eV from measured ones on average, and anion vacancies' 0.2 eV."}, "notes": ["VASP then ran DD-RSH-CAM on four of the defect's structures and on the perfect cell, with the atoms held. Those are the states that were stable in r²SCAN or might become so, and the hybrid hasn't tested any other charge. The valence-band top is the perfect cell's highest level, moved by r²SCAN's step from its k-point to the true top, and the gap of 4.4 eV is DD-RSH-CAM's by our DFT code. DD-RSH-CAM's share of exact exchange falls from 100% at short range to 20% at long range, which is the inverse of the crystal's electronic permittivity, and is half way between at 0.4 Å.", "An electron that might trap itself beside it wasn't sought. Only the nearest neighbours are listed, so longer bonds may be left out.", "The remaining notes are on the crystal's structure and ground state.", "The gap in r²SCAN is typically 20 to 30% too narrow, by our tests."], "caution": "Some of these results are doubtful; see the notes after them.", "structure": {"cell": {"a": 5.458}, "sites": [["Mg", "1a", 0, 0, 0], ["Zn", "3c", 0, 0.5, 0.5], ["S", "4e", 0.2562, 0.2562, 0.2562]], "relaxed_in": "r²SCAN", "starting_structure": "a calculated one from the Materials Project"}, "values": {"host_band_gap_eV": 4.37, "stable_charges": [0], "transition_levels": []}, "ground_state": {"method": "r²SCAN", "program": "our DFT code", "energy_above_hull_meV_per_atom": 19, "magnetic_order": "none"}, "notes_on_the_results": {"notes": ["Charges from +2 to −2 were calculated, in a supercell of 48 atoms whose images lie 9.5 Å apart. There, at one mean-value k-point, away from Γ, VASP relaxed 15 defect structures with PBEsol, and then, with r²SCAN, the best at each charge that the defect held. A relaxation stops, often at its first step in the second functional, once it is predicted to gain under 4 meV more in the first or 8 meV in the second, and that gain is counted. One that runs out of steps may have up to 50 meV left. The size correction (after Kumagai and Oba) uses a static permittivity of 8.0.", "The defect is neutral at every Fermi level, with no level found in the gap. No positive state was found to be stable in the gap (though the crossing (+2/0) lies only 0.10 eV inside the valence band). No negative state was found to be stable in the gap.", "Counting from the valence-band top, the study from r²SCAN's energies, in HSE06's gap of 3.6 eV, has no level in the gap.", "At a charge of 0, it has 4 S at 2.42 Å, where Zn had 4 S at 2.34 Å.", "At a charge of +2, DD-RSH-CAM leaves a force of 0.7 eV/Å, net of any in the perfect cell, on an atom of a localised state that misses being stable by 0.19 eV, so that state might gain up to some tenths of an eV by relaxing."]}, "run_times": {"this_property": ["Our DFT code, r²SCAN DFPT permittivity and Born charges with their ground state (8 atoms, 5×5×5 k-mesh, further k-points of its own for the field's response): 17 s on 4 vCPUs (AMD EPYC).", "Our DFT code, RPA@r²SCAN dielectric matrix at one q-point with its ground state (8 atoms, 4 k-points, 678 empty bands, 150 eV screening cutoff): 6 s on 16 vCPUs (AMD EPYC).", "Our DFT code, DD-RSH-CAM single point (8 atoms, 54 k-points): 16 s on 16 vCPUs (AMD EPYC).", "Our DFT code, DD-RSH-CAM's screened stand-in single point with band energies (8 atoms, 54 k-points, bands at 1 k-point): 13 s on 16 vCPUs (AMD EPYC).", "Our DFT code, r²SCAN single point (8 atoms, 54 k-points): 6 s on 4 vCPUs (AMD EPYC).", "Our DFT code, HSE06 single point with band energies (8 atoms, 54 k-points, bands at 1 k-point): 13 s on 16 vCPUs (AMD EPYC).", "Our DFT code, r²SCAN single point with band energies (8 atoms, 108 k-points, bands at 4 k-points): 4 s on 4 vCPUs (AMD EPYC).", "Our DFT code, r²SCAN DFPT Γ-point phonons, permittivity and Born charges with their ground state (8 atoms, 5×5×5 k-mesh, further k-points of its own for the field's response): 27 s on 16 vCPUs (Intel Xeon).", "pydefect, finite-size charge corrections, 22 runs: 2 to 3 s each on 4 vCPUs (Intel Xeon), summing to 46 s.", "Its runs, timed or not, include those on the perfect crystal, and the semilocal search for the defect's structures."]}}